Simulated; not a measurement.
{"series": "A metal's adatom takes a ligand from the terrace and desorbs (the metal and its face: Pd on Pd(111); the element that it takes: Cl; the atoms of that element that it already has: 1; its other ligands, which are O atoms: 0)", "what_changes": "the atoms of that element on the cell's terrace", "about": "These values are gathered from the members' own records, and the series may have further members that aren't given here. A pair of members is compared in the methods that have both. The methods disagree on it if two put it in opposite orders, each by more than any stated margin, and it's otherwise too close to tell if one is within that margin. Signs are counted likewise. A percentage is null where the mean size is within the margin. Agreement between methods doesn't show that they're right.", "quantities": [{"quantity": "the barrier to the ligand's uptake, from the lowest earlier minimum, in eV", "methods_and_checks": ["Plane-wave PAW DFT on slabs in the DFT code, with no zero-point terms. A learned potential proposed the structures, r²SCAN+rVV10 converged them, and any other method is a single point on those. This sort of step hasn't been checked against measurements. In a related check of 14 measured bonds of H, O, Cl and I atoms to metals, r²SCAN+rVV10 overbound by a mean 12% (28% in the four with a halogen), where RPBE erred by 5%. The methods' agreement is therefore also counted without them. Each member's path starts from just one arrangement. So a difference of several tenths of an eV, or as much as a barrier itself, may only reflect the side from which the ligand comes, or a missed path."], "members": [{"member": "1", "note": "Its own record lists a doubt. Its saddle is very loose, or another motion's. The barrier's saddle is that of the approach across the terrace, with the new bond's atoms still 3.9 Å apart.", "r²SCAN+rVV10": 0.14, "rev-vdW-DF2": 0.19, "RPBE": 0.22}, {"member": "4", "note": "Its own record lists a doubt. The barrier's saddle is that of the approach across the terrace, with the new bond's atoms still 3.8 Å apart. Its path ends 0.23 eV above the lowest adsorbed product found.", "r²SCAN+rVV10": 0.05, "rev-vdW-DF2": 0.04, "RPBE": 0.01}], "agreement": {"margin": 0.03, "rev-vdW-DF2 against r²SCAN+rVV10": {"on_each_member's_sign": {"agree": 2, "disagree": 0}, "on_each_pair's_order": {"agree": 1, "disagree": 0}, "mean_difference": 0.02, "mean_absolute_difference_as_percent_of_the_mean_size": 31.6, "mean_absolute_difference_in_changes_between_members_as_percent_of_their_mean_size": 66.7}, "RPBE against r²SCAN+rVV10": {"on_each_member's_sign": {"agree": 1, "disagree": 0, "too_close_to_tell": 1}, "on_each_pair's_order": {"agree": 1, "disagree": 0}, "mean_difference": 0.02, "mean_absolute_difference_as_percent_of_the_mean_size": 63.2, "mean_absolute_difference_in_changes_between_members_as_percent_of_their_mean_size": 133.3}}}, {"quantity": "the reaction energy of the ligand's uptake, to the lowest adsorbed product found, in eV", "methods_and_checks": ["Plane-wave PAW DFT on slabs in the DFT code, with no zero-point terms. A learned potential proposed the structures, r²SCAN+rVV10 converged them, and any other method is a single point on those. This sort of step hasn't been checked against measurements. In a related check of 14 measured bonds of H, O, Cl and I atoms to metals, r²SCAN+rVV10 overbound by a mean 12% (28% in the four with a halogen), where RPBE erred by 5%. The methods' agreement is therefore also counted without them."], "members": [{"member": "1", "note": "Its own record lists a doubt.", "r²SCAN+rVV10": -0.33, "RPBE": -0.2}, {"member": "4", "note": "Its own record lists a doubt.", "r²SCAN+rVV10": -0.68, "rev-vdW-DF2": -0.54, "RPBE": -0.57}]}, {"quantity": "the desorption energy of the lowest adsorbed product found, in eV", "methods_and_checks": ["Plane-wave PAW DFT on slabs in the DFT code, with no zero-point terms. A learned potential proposed the structures, r²SCAN+rVV10 converged them, and any other method is a single point on those. This sort of step hasn't been checked against measurements. In a related check of 14 measured bonds of H, O, Cl and I atoms to metals, r²SCAN+rVV10 overbound by a mean 12% (28% in the four with a halogen), where RPBE erred by 5%. The methods' agreement is therefore also counted without them."], "members": [{"member": "1", "note": "Its own record lists a doubt.", "r²SCAN+rVV10": 4.31, "rev-vdW-DF2": 3.75, "RPBE": 2.25}, {"member": "4", "note": "Its own record lists a doubt.", "r²SCAN+rVV10": 4.21, "rev-vdW-DF2": 3.66, "RPBE": 2.17}], "agreement": {"margin": 0.03, "all methods but RPBE": {"on_each_member's_sign": {"agree": 2, "disagree": 0}, "on_each_pair's_order": {"agree": 1, "disagree": 0}}, "all methods": {"on_each_member's_sign": {"agree": 2, "disagree": 0}, "on_each_pair's_order": {"agree": 1, "disagree": 0}}, "rev-vdW-DF2 against r²SCAN+rVV10": {"on_each_member's_sign": {"agree": 2, "disagree": 0}, "on_each_pair's_order": {"agree": 1, "disagree": 0}, "mean_difference": -0.555, "mean_absolute_difference_as_percent_of_the_mean_size": 13.0, "mean_absolute_difference_in_changes_between_members_as_percent_of_their_mean_size": 10.0}, "RPBE against r²SCAN+rVV10": {"on_each_member's_sign": {"agree": 2, "disagree": 0}, "on_each_pair's_order": {"agree": 1, "disagree": 0}, "mean_difference": -2.05, "mean_absolute_difference_as_percent_of_the_mean_size": 48.1, "mean_absolute_difference_in_changes_between_members_as_percent_of_their_mean_size": 20.0}}}, {"quantity": "the reaction energy, to the product in the gas, in eV", "methods_and_checks": ["Plane-wave PAW DFT on slabs in the DFT code, with no zero-point terms. A learned potential proposed the structures, r²SCAN+rVV10 converged them, and any other method is a single point on those. This sort of step hasn't been checked against measurements. In a related check of 14 measured bonds of H, O, Cl and I atoms to metals, r²SCAN+rVV10 overbound by a mean 12% (28% in the four with a halogen), where RPBE erred by 5%. The methods' agreement is therefore also counted without them."], "members": [{"member": "1", "note": "Its own record lists a doubt.", "r²SCAN+rVV10": 3.98, "rev-vdW-DF2": 3.51, "RPBE": 2.05}, {"member": "4", "note": "Its own record lists a doubt.", "r²SCAN+rVV10": 3.52, "rev-vdW-DF2": 3.12, "RPBE": 1.61}], "agreement": {"margin": 0.03, "all methods but RPBE": {"on_each_member's_sign": {"agree": 2, "disagree": 0}, "on_each_pair's_order": {"agree": 1, "disagree": 0}}, "all methods": {"on_each_member's_sign": {"agree": 2, "disagree": 0}, "on_each_pair's_order": {"agree": 1, "disagree": 0}}, "rev-vdW-DF2 against r²SCAN+rVV10": {"on_each_member's_sign": {"agree": 2, "disagree": 0}, "on_each_pair's_order": {"agree": 1, "disagree": 0}, "mean_difference": -0.435, "mean_absolute_difference_as_percent_of_the_mean_size": 11.6, "mean_absolute_difference_in_changes_between_members_as_percent_of_their_mean_size": 15.2}, "RPBE against r²SCAN+rVV10": {"on_each_member's_sign": {"agree": 2, "disagree": 0}, "on_each_pair's_order": {"agree": 1, "disagree": 0}, "mean_difference": -1.92, "mean_absolute_difference_as_percent_of_the_mean_size": 51.2, "mean_absolute_difference_in_changes_between_members_as_percent_of_their_mean_size": 4.3}}}]}